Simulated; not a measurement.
{"formula": "Ba2Fe2Ti4O13", "space_group": "C2/m", "property": "lattice thermal conductivity", "of": {"temperature_K": 300}, "method": {"name": "the phonons' Boltzmann equation with three-phonon, four-phonon and isotope scattering but none by spins, and wave-like tunnelling between branches, on forces from r²SCAN+U", "program": "The DFT code, phono3py 4.13 and FourPhonon 1.3, with our own scripts for the force constants", "known_error": "In our test of r²SCAN near 300 K on 44 crystals that are bonded in three dimensions, it lay typically 13% above single crystals' measured values and 50% above polycrystals', and one in ten was off by a factor of 2. None of those was a metal or a magnet, or held hydrogen."}, "notes": ["The crystal is taken as perfectly ordered, and any mixing of its elements on one kind of site, as in a solid solution, would usually lower the conductivity, and greatly if their masses differ widely.", "The conductivity is a mean over directions, for the perfect lattice as it is at 0 K, whether or not that survives to this temperature.", "The force constants were fitted to the forces in 36 randomly displaced supercells, with Born charges found by perturbation theory with PBEsol+U, on the crystal as relaxed in that, with a U of 3.5 eV on Fe.", "The strongest bonds set the cubic forces' share, which says little of a loosely held atom.", "The carriers' medians are weighted by the heat that each mode carries, and that of the free path needn't be the product of the other two. These medians follow whichever modes still carry the heat, so more scattering can raise them.", "Branches are counted from the lowest at each wavevector.", "The phonons' mesh has 330 wavevectors, and a listed mode's share of the heat is that of all its equivalent wavevectors together. The modes nearest Γ also stand for the longer waves that the mesh misses, so their shares, and those of the lowest frequencies, depend on the mesh.", "Tunnelling between branches is in the conductivity, and is left out of the shares of the heat and of the medians.", "An element's sites are numbered in the order in which the structure lists them.", "The heat capacity and the diffusivity too are the vibrations' alone.", "Wavevectors q are in the reciprocal axes of the conventional cell.", "The remaining notes are on the crystal's structure and ground state.", "In our tests on oxides, the gap in r²SCAN with a U missed measured ones by 0.5 eV on average, and was about as often too wide as too narrow.", "r²SCAN+U can choose the wrong magnetic order, or give one to a crystal that really has none."], "structure": {"cell": {"a": 15.257, "b": 3.893, "c": 9.161, "beta": 98.69}, "sites": [["Ba", "4i", 0.4499, 0, 0.2314], ["Fe", "4i", 0.2408, 0, 0.7673], ["Ti", "4i", 0.1212, 0, 0.0898], ["Ti", "4i", 0.168, 0, 0.4378], ["O", "2a", 0, 0, 0], ["O", "4i", 0.0708, 0, 0.299], ["O", "4i", 0.1286, 0, 0.6148], ["O", "4i", 0.1642, 0, 0.9151], ["O", "4i", 0.2354, 0, 0.2404], ["O", "4i", 0.2992, 0, 0.569], ["O", "4i", 0.3683, 0, 0.8874]], "relaxed_in": "r²SCAN+U (U = 2.5 eV on Fe and 1.4 eV on Ti)", "starting_structure": "a calculated one from the Alexandria database"}, "values": {"conductivity_W_per_m_K": 3.9, "conductivity_by_axis_W_per_m_K": {"a": 3.0, "b": 5.0, "c": 3.5}, "principal_conductivities_W_per_m_K": [3.0, 3.6, 5.0], "isotopically_pure_conductivity_W_per_m_K": 3.9, "conductivity_in_100_nm_grains_W_per_m_K": 2.9, "conductivity_by_axis_within_one_100_nm_grain_W_per_m_K": {"a": 2.0, "b": 4.0, "c": 2.6}, "frequency_below_which_heat_is_carried_in_100_nm_grains_cm-1": {"50%": 93, "90%": 332}, "percent_of_heat_by_the_lowest_three_branches_in_100_nm_grains": 45, "lattice_thermal_diffusivity_mm2_per_s": 1.5, "isochoric_heat_capacity_MJ_per_m3_K": 2.5, "heat_carriers": {"median_free_path_nm": 27, "median_speed_km_per_s": 3.1, "median_lifetime_ps": 8.6, "percent_of_heat_capacity_that_carries_half_the_heat": 0.56}, "frequency_below_which_heat_is_carried_cm-1": {"50%": 58, "90%": 292}, "percent_of_heat_by_frequency_cm-1": {"0 to 50": 39, "50 to 100": 27, "100 to 150": 11, "150 to 200": 6, "200 to 250": 3, "250 to 300": 4, "300 to 350": 3, "350 to 400": 2, "over 400": 5}, "percent_of_heat_by_branch": {"1": 21, "2": 23, "3": 16, "4": 3, "5": 3, "6": 2, "7 to 63": 32}, "modes_that_carry_the_most_heat": [{"branch": 3, "at": "q = (1/3, 0, 0)", "equivalent_wavevectors": 2, "frequency_cm-1": 43, "speed_km_per_s": 5.7, "lifetime_ps": 32, "percent_of_heat": 5.3}, {"branch": 2, "at": "q = (0, 0, 1/5)", "equivalent_wavevectors": 2, "frequency_cm-1": 30, "speed_km_per_s": 3.9, "lifetime_ps": 48, "percent_of_heat": 3.8}, {"branch": 2, "at": "q = (0, 1/11, 0)", "equivalent_wavevectors": 2, "frequency_cm-1": 32, "speed_km_per_s": 4.0, "lifetime_ps": 35, "percent_of_heat": 3.2}, {"branch": 3, "at": "q = (0, 1/11, 0)", "equivalent_wavevectors": 2, "frequency_cm-1": 58, "speed_km_per_s": 6.7, "lifetime_ps": 10, "percent_of_heat": 2.6}, {"branch": 1, "at": "q = (1/3, 0, 0)", "equivalent_wavevectors": 2, "frequency_cm-1": 25, "speed_km_per_s": 3.3, "lifetime_ps": 45, "percent_of_heat": 2.5}, {"branch": 3, "at": "q = (0, 0, 1/5)", "equivalent_wavevectors": 2, "frequency_cm-1": 49, "speed_km_per_s": 5.6, "lifetime_ps": 15, "percent_of_heat": 2.5}, {"branch": 1, "at": "q = (0, 1/11, 0)", "equivalent_wavevectors": 2, "frequency_cm-1": 29, "speed_km_per_s": 3.6, "lifetime_ps": 31, "percent_of_heat": 2.3}, {"branch": 1, "at": "q = (0, 0, 1/5)", "equivalent_wavevectors": 2, "frequency_cm-1": 25, "speed_km_per_s": 3.2, "lifetime_ps": 39, "percent_of_heat": 2.1}], "heat_capacity_weighted_anharmonic_linewidth_percent_of_frequency": 2.9, "cubic_forces_at_classical_thermal_displacements_percent_of_harmonic": 14, "four_phonon_percent_of_heat_carrying_phonons_scattering": 6, "tunnelling_percent_of_conductivity": 17}, "ground_state": {"method": "r²SCAN+U", "program": "dft", "energy_above_hull_meV_per_atom": 7, "magnetic_order": "antiferromagnetic"}, "notes_on_the_results": {"notes": ["The direction of the lowest principal value lies 12° from a.", "The forces are those of the antiferromagnetic state that was calculated, at 0 K. Its spins then have less symmetry than the crystal, so the fit averages the force constants over their domains, and misses the harmonic forces by 0.1%. Heat that the spins carry is left out, and so is their scattering of phonons. That scattering would lower the lattice's part, above all where the spins are disordered. In our test at 300 K, MnF₂, MnO and MnTe, and NiO and Fe₂O₃ with a U, came out at 0.7 to 1.4 times their measured conductivities, but Cr₂O₃ at 3.4 times.", "The conductivity would be 5% higher without four-phonon scattering, and unchanged in the relaxation-time approximation.", "Our own correction for the longest sound waves, which phono3py's mesh samples poorly, gives 15% of the conductivity.", "The grains' walls are taken to scatter every phonon. The conductivity in grains includes 0.67 W/(m K) of tunnelling, which was calculated again with the walls' scattering added to the modes' widths. The values by axis within one grain include tunnelling.", "Tunnelling isn't calculated again for the mean values without four-phonon scattering and with one isotope of each element, but is held at 0.66 W/(m K).", "By the fitted force constants, the lowest optical mode at Γ is 77 cm⁻¹, moving the atoms mostly along c, with 95% of its kinetic energy on Ba; and the lowest mode of the waves that double the cell, at q = (0, 0, 1/2), is 49 cm⁻¹, moving the atoms mostly along a, with 42% of its kinetic energy on Ba, 24% on O, 18% on Ti (17% on Ti1) and 16% on Fe. A mode can be low because its atoms are heavy, so these shares needn't show which atom is held most loosely.", "A separate calculation of its harmonic spectrum, by frozen waves, found no imaginary mode at its own wavevectors."]}, "run_times": {"this_property": ["Drawing of randomly displaced supercells: 3 s on 4 vCPUs (AMD EPYC).", "r²SCAN+U single point, 40 runs (spin-polarised): from 24 s (126 atoms, 2 k-points) to 2.6 min (210 atoms, 4 k-points) on 16 vCPUs (AMD EPYC), summing to 41 min.", "PBEsol+U single point, 2 runs (42 atoms, spin-polarised): 12 s (18 k-points) and 31 s (80 k-points) on 16 vCPUs (AMD EPYC).", "PBEsol+U relaxation (42 atoms, 18 k-points, spin-polarised, 6 steps): 22 s on 16 vCPUs (AMD EPYC).", "PBEsol+U single point with band energies, 2 runs (42 atoms, 80 k-points, spin-polarised): 53 s (bands at 60 k-points) and 99 s (bands at 107 k-points) on 16 vCPUs (AMD EPYC).", "PBEsol+U DFPT permittivity and Born charges with their ground state (42 atoms, 36 k-points, further k-points of its own for the field's response, spin-polarised): 2.4 min on 16 vCPUs (AMD EPYC).", "phono3py and FourPhonon, phonon Boltzmann transport with three-phonon scattering and randomly sampled four-phonon processes, after a fit of force constants to given forces (21 atoms, 330 three-phonon q-points): 6.5 min on 16 vCPUs (Intel Xeon).", "Together these used 14 vCPU-hours."]}}